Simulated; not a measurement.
{"formula": "Cu2CdSiTe4", "space_group": "I-42m", "property": "vacancy", "of": {"defect": "Te vacancy", "charge": 0}, "method": {"name": "r²SCAN+rVV10 supercell, relaxed in a fixed cell", "program": "dft", "known_error": "In 25 pure metals the vacancy's energy was 0.3 eV from the measured one on average and up to 1.1 eV off, and five vacancies other than O's in compounds with a gap were 0.2 to 1.1 eV too low; no alloy or metallic compound was checked, and of magnetic compounds only two oxides, whose O vacancies were 0.3 and 0.9 eV too high."}, "notes": ["It is in a supercell of 64 atoms that repeats every 12.2 Å.", "In the compound the chemical potential of Te is at most its element's, and wherever it is lower, the vacancy costs less by as much.", "Only the neutral defect was calculated, though in a crystal with a gap a charged one may cost less.", "The values leave out spin–orbit coupling.", "The remaining notes are on the crystal's structure and ground state.", "r²SCAN+rVV10 puts Cu's and Ag's filled d levels too high, so such a compound's gap is typically 0.6 to 1.1 eV too narrow, and can close.", "With spin–orbit coupling a gap in r²SCAN+rVV10 is usually too narrow, so it needn't be nearer the real one than the gap without."], "values": {"formation_energy_with_its_atom_put_in_its_element_eV": 2.42, "the_same_with_no_atom_moved_eV": 3.44, "element_as": "trigonal Te (space group P3_121)", "change_of_net_moment_muB": 0.0}, "structure": {"cell": {"a": 6.116, "c": 11.785}, "sites": [["Cu", "4d", 0, 0.5, 0.25], ["Cd", "2a", 0, 0, 0], ["Si", "2b", 0, 0, 0.5], ["Te", "8i", 0.2299, 0.2299, 0.3652]], "relaxed_in": "r²SCAN+rVV10", "starting_structure": "a calculated one from the Materials Project"}, "ground_state": {"method": "r²SCAN+rVV10", "program": "dft", "energy_above_hull_meV_per_atom": 8, "magnetic_order": "none"}, "notes_on_the_results": {"notes": ["Relaxing moves the nearest atoms: 1 Si by 0.24 Å inwards; 2 Cu by 0.56 Å outwards on average; 1 Cd by 0.96 Å inwards. The only distance that shortens by 0.4 Å or more, to under 3.6 Å, is Cd–Si, from 4.32 to 2.70 Å.", "The crystal's gap in r²SCAN+rVV10 is 0.75 eV, and the vacancy leaves no level deep in it, and no free electrons or holes. Its filled levels lie in the valence band or near it, so any electrons that it frees lie that low, which doesn't rule out a deep donor.", "A learned potential (PET-OMat) gave DFT its first guess. It also pushed the atoms around this vacancy to look for other minima, and the lowest that it reached in that way led DFT to a higher form. From the undistorted crystal, DFT reached the same energy. Also relaxed: the same site from a pushed guess, 0.50 eV higher (its largest move is Cu's 1.32 Å and its shortest new contact is Cu–Cu at 2.47 Å)."]}, "run_times": {"this_property": ["The learned potential PET-OMat, relaxations of a supercell with a vacancy (63 atoms, 1 defect position): 66 s on 16 vCPUs (AMD EPYC).", "r²SCAN+rVV10 relaxation in a fixed cell, 4 runs (9 k-points): from 75 s (64 atoms, 5 steps) to 2.8 min (63 atoms, 11 steps) on 16 vCPUs (AMD EPYC), summing to 7.9 min.", "r²SCAN+rVV10 single point, 8 runs (63 atoms): from 44 s (9 k-points) to 2.8 min (3×3×3 k-mesh) on 16 vCPUs (AMD EPYC), summing to 14 min.", "r²SCAN+rVV10 single point (8 atoms, 72 k-points): 16 s on 4 vCPUs (Intel Xeon Platinum 8259CL).", "Together these used 6.3 vCPU-hours.", "Its runs, timed or not, include those on the perfect crystal, but not any shared ones behind its element's energy."]}}